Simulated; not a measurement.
{"material": "amorphous Zr₀.₆Hf₀.₄O₂ on Si", "family": "amorphous insulators on silicon, germanium and other cubic channels", "design": {"channel": "Si", "host": "Zr", "guest": "Hf", "share": 0.4, "nitrogen": 0}, "what": "one periodic stack of amorphous Zr₀.₆Hf₀.₄O₂ and Si(001), with two interfaces", "formula": "Hf14Zr21O86Si88", "method": "A stack is periodic, with two abrupt interfaces on Si(001), and has no native oxide, interlayer, hydrogen or fixed charge. The insulator has just enough extra anions to take the electrons of the faces' cut bonds. The insulator was melted and quenched between the faces by the learned potential PET-MAD, with every mass set to 25 u, under restraints that keep the channel whole, its back bonds free of anions, the anions apart and the film unpolarised. Then r²SCAN relaxed it for up to about eight steps at one k-point, with the channel's inner planes held, and lined up the two sides by the potentials at their atoms. The insulator's edges are medians over 6 cells of the glass alone, which PET-MAD quenched and r²SCAN relaxed. They are from PBE0 with 1/ε∞ of exact exchange, in one snapshot of PET-MAD's zero-point and 300 K vibrations. The channel's edges are HSE06's at r²SCAN's lattice, with the valence edge raised as spin–orbit coupling raises r²SCAN's. The code is our DFT code, but for the channel's lattice and spin–orbit shift and the glass's ε∞, which are VASP's.", "check_against_measurements": {"summary": "This method failed its check, against internal photoemission from one group on 12 channels and photoemission from seven groups on silicon. Between channels, a change in the insulator's conduction edge over the channel's valence edge was 0.68 eV off (root mean square), where 0.5 was allowed and predicting no change gives 0.70. A change of insulator was 0.69 eV off for electrons, against 0.64, and 0.87 for holes, against 0.92. Without silica, both were about twice as far off as predicting no change. Against internal photoemission, the conduction edges of insulators other than silica lay 0.5 eV too low on silicon, on average, and 0.5 eV too high on germanium. Barriers for holes were 0.7 eV too high on average, and Al₂O₃'s and HfO₂'s on silicon 0.9 to 2.3 eV too high. Nine of the alloy channels weren't compared, SiGe among them. The channel's gap, which the barrier for electrons subtracts, is unchecked, as are the density, the permittivity and the bonds.", "properties": {}}, "caveats": ["The potential feels no long-range field, and it sets where the ions near the interface end up, and so the interface's dipole. Melting eight pairs again in r²SCAN moved their mean barriers by up to 0.7 eV, and the standard errors leave that out.", "A stack has a gap if r²SCAN gives it over 0.3 eV at its one k-point. The others are averaged in, and the mean is unsound if they are the majority.", "By our own rule, a cell is partly crystallised if its cations' strongest Bragg peak is over half a perfect crystal's. Glassy ones have 0.15 to 0.4 of it, and some lie between.", "The hybrid's gaps of these glasses can miss those of real films by about 2 eV either way. Silica's is 9.9 eV against a measured 8.9 (Afanas'ev and Stesmans, 2000)."], "why_null": "On silicon, melts by this potential put the conduction edges of Al₂O₃, AlN and ZrO₂ 0.9 to 1.7 eV below those from internal photoemission, so such melts' barriers are left null where the cations are mostly Al or mostly Zr.", "against_photoemission": "This very pair wasn't compared. In the check's ZrO₂ on Si, the insulator's conduction edge over the channel's valence edge is 0.57 eV below the median of 3 series of measurements (whose values span 1.0 eV), and the barrier for holes is 0.30 eV above the median of 3 series of measurements (whose values span 0.6 eV). This design may miss by another amount.", "this_stack": {"electron_barrier_ev": null, "hole_barrier_ev": null, "r2scan_gap_at_one_k_point_ev": 1.191}, "mean_of_all_stacks": {"electron_barrier_ev": null, "hole_barrier_ev": null, "percent_with_a_gap": 100.0}, "partly_crystallised": false, "strongest_bragg_peak_of_the_cations": 0.443, "mean_atom_of_the_channel_faces": {"bonds_to_insulator_anions": 2.0, "bonds_to_insulator_cations": 0.0, "bonds_along_the_face": 0.0, "share_with_under_four_bonds": 0.0}, "largest_force_left_ev_angstrom": 0.133, "quench_ps": 13.8, "structure_from_learned_potential": {"lattice_angstrom": [[10.88, 0.0, 0.0], [0.0, 10.88, 0.0], [0.0, 0.0, 29.246]], "sites_fractional": [["Si", 0.0175, 0.0288, 0.4683], ["Si", 0.2234, 0.2378, 0.4691], ["Si", 0.0184, 0.5278, 0.4638], ["Si", 0.2272, 0.7414, 0.4659], ["Si", 0.5116, 0.021, 0.4664], ["Si", 0.7125, 0.2299, 0.4644], ["Si", 0.5225, 0.5215, 0.4668], ["Si", 0.7211, 0.7357, 0.4662], ["Si", 0.1223, 0.3778, 0.4199], ["Si", 0.3695, 0.1316, 0.4214], ["Si", 0.1202, 0.8832, 0.4201], ["Si", 0.3743, 0.6287, 0.422], ["Si", 0.6178, 0.3767, 0.4176], ["Si", 0.8699, 0.1284, 0.4215], ["Si", 0.6179, 0.8776, 0.4192], ["Si", 0.8698, 0.6316, 0.42], ["Si", 0.9962, 0.2516, 0.3734], ["Si", 0.2514, 0.0016, 0.3733], ["Si", 0.9988, 0.7529, 0.373], ["Si", 0.2516, 0.5009, 0.3737], ["Si", 0.4946, 0.2504, 0.3721], ["Si", 0.7505, 0.9989, 0.3734], ["Si", 0.4964, 0.751, 0.3726], ["Si", 0.7513, 0.4991, 0.3728], ["Si", 0.125, 0.125, 0.3255], ["Si", 0.375, 0.375, 0.3255], ["Si", 0.125, 0.625, 0.3255], ["Si", 0.375, 0.875, 0.3255], ["Si", 0.625, 0.125, 0.3255], ["Si", 0.875, 0.375, 0.3255], ["Si", 0.625, 0.625, 0.3255], ["Si", 0.875, 0.875, 0.3255], ["Si", 0.0, 0.0, 0.279], ["Si", 0.25, 0.25, 0.279], ["Si", 0.0, 0.5, 0.279], ["Si", 0.25, 0.75, 0.279], ["Si", 0.5, 0.0, 0.279], ["Si", 0.75, 0.25, 0.279], ["Si", 0.5, 0.5, 0.279], ["Si", 0.75, 0.75, 0.279], ["Si", 0.125, 0.375, 0.2325], ["Si", 0.375, 0.125, 0.2325], ["Si", 0.125, 0.875, 0.2325], ["Si", 0.375, 0.625, 0.2325], ["Si", 0.625, 0.375, 0.2325], ["Si", 0.875, 0.125, 0.2325], ["Si", 0.625, 0.875, 0.2325], ["Si", 0.875, 0.625, 0.2325], ["Si", 0.0, 0.25, 0.186], ["Si", 0.25, 0.0, 0.186], ["Si", 0.0, 0.75, 0.186], ["Si", 0.25, 0.5, 0.186], ["Si", 0.5, 0.25, 0.186], ["Si", 0.75, 0.0, 0.186], ["Si", 0.5, 0.75, 0.186], ["Si", 0.75, 0.5, 0.186], ["Si", 0.125, 0.125, 0.1395], ["Si", 0.375, 0.375, 0.1395], ["Si", 0.125, 0.625, 0.1395], ["Si", 0.375, 0.875, 0.1395], ["Si", 0.625, 0.125, 0.1395], ["Si", 0.875, 0.375, 0.1395], ["Si", 0.625, 0.625, 0.1395], ["Si", 0.875, 0.875, 0.1395], ["Si", 0.9994, 0.0024, 0.0929], ["Si", 0.2613, 0.2417, 0.093], ["Si", 0.0035, 0.4978, 0.0924], ["Si", 0.2529, 0.7467, 0.0909], ["Si", 0.5043, 0.9965, 0.0918], ["Si", 0.7519, 0.249, 0.0915], ["Si", 0.4974, 0.5022, 0.0931], ["Si", 0.7572, 0.7425, 0.0954], ["Si", 0.135, 0.3697, 0.0498], ["Si", 0.3904, 0.123, 0.0419], ["Si", 0.1258, 0.8765, 0.0475], ["Si", 0.3814, 0.6251, 0.0418], ["Si", 0.6235, 0.3779, 0.0481], ["Si", 0.8807, 0.1287, 0.0433], ["Si", 0.6321, 0.8617, 0.0501], ["Si", 0.8806, 0.6256, 0.046], ["Si", 0.0426, 0.2275, 0.0003], ["Si", 0.2406, 0.0106, 0.0013], ["Si", 0.9805, 0.7765, 0.0004], ["Si", 0.2707, 0.4731, 0.0007], ["Si", 0.4926, 0.2793, 0.995], ["Si", 0.7686, 0.9733, 0.0059], ["Si", 0.5403, 0.7236, 0.9974], ["Si", 0.7383, 0.5119, 0.003], ["O", 0.4439, 0.9611, 0.5105], ["Zr", 0.0729, 0.1457, 0.6075], ["O", 0.6029, 0.2783, 0.8269], ["O", 0.137, 0.0906, 0.7945], ["O", 0.5072, 0.4613, 0.7125], ["O", 0.9158, 0.4601, 0.8004], ["O", 0.2767, 0.7363, 0.8873], ["O", 0.5405, 0.5708, 0.8016], ["O", 0.9619, 0.2513, 0.5732], ["O", 0.6162, 0.1228, 0.4815], ["O", 0.2004, 0.7807, 0.6055], ["O", 0.1784, 0.2963, 0.7198], ["O", 0.0778, 0.5135, 0.7406], ["Hf", 0.3888, 0.8707, 0.9056], ["O", 0.1771, 0.0668, 0.6718], ["Zr", 0.4066, 0.8431, 0.7325], ["O", 0.1378, 0.3143, 0.8304], ["O", 0.4272, 0.2542, 0.6889], ["Zr", 0.6063, 0.6127, 0.7367], ["O", 0.9127, 0.2266, 0.7538], ["O", 0.4902, 0.9989, 0.781], ["Zr", 0.1815, 0.3463, 0.9001], ["O", 0.4776, 0.6987, 0.6911], ["O", 0.3702, 0.3666, 0.984], ["Zr", 0.8772, 0.344, 0.9097], ["Zr", 0.8678, 0.6334, 0.6288], ["Zr", 0.3474, 0.9091, 0.5649], ["O", 0.0395, 0.6665, 0.8447], ["O", 0.1567, 0.1516, 0.887], ["O", 0.788, 0.9026, 0.7834], ["O", 0.9979, 0.9729, 0.612], ["Hf", 0.8991, 0.7824, 0.8235], ["Hf", 0.8417, 0.856, 0.7165], ["O", 0.6984, 0.9359, 0.6854], ["Hf", 0.8995, 0.5657, 0.7431], ["O", 0.804, 0.4305, 0.9636], ["O", 0.7476, 0.7704, 0.6114], ["Zr", 0.7644, 0.3239, 0.7974], ["O", 0.7674, 0.6702, 0.7026], ["Hf", 0.1055, 0.8812, 0.6602], ["O", 0.291, 0.9442, 0.9559], ["Zr", 0.6149, 0.9013, 0.8148], ["O", 0.2689, 0.504, 0.6775], ["Hf", 0.7941, 0.9788, 0.904], ["O", 0.91, 0.4666, 0.6801], ["O", 0.9832, 0.232, 0.6676], ["O", 0.9793, 0.4892, 0.516], ["Zr", 0.6187, 0.9028, 0.6254], ["O", 0.379, 0.2355, 0.7776], ["Zr", 0.0088, 0.1222, 0.8487], ["O", 0.763, 0.7851, 0.875], ["Zr", 0.3323, 0.3988, 0.7329], ["O", 0.7845, 0.5002, 0.594], ["O", 0.4731, 0.5152, 0.6155], ["Zr", 0.1036, 0.4177, 0.6657], ["O", 0.2687, 0.5561, 0.5786], ["O", 0.3755, 0.013, 0.8631], ["O", 0.9486, 0.9461, 0.8573], ["O", 0.0377, 0.721, 0.9537], ["Hf", 0.8629, 0.3867, 0.5521], ["O", 0.4632, 0.0149, 0.6087], ["O", 0.7714, 0.8035, 0.5107], ["O", 0.4937, 0.5312, 0.8834], ["Zr", 0.5363, 0.3518, 0.8834], ["Hf", 0.8195, 0.3008, 0.6951], ["O", 0.7543, 0.3066, 0.5092], ["Hf", 0.2939, 0.1516, 0.8331], ["O", 0.2329, 0.5159, 0.8645], ["O", 0.2656, 0.3023, 0.5165], ["O", 0.9901, 0.9721, 0.7129], ["O", 0.6793, 0.2158, 0.7392], ["O", 0.6268, 0.6239, 0.4806], ["Zr", 0.3615, 0.4026, 0.562], ["O", 0.4537, 0.7853, 0.6008], ["O", 0.641, 0.6155, 0.982], ["Zr", 0.3522, 0.6609, 0.6382], ["O", 0.7212, 0.997, 0.5844], ["Zr", 0.5371, 0.3732, 0.6491], ["O", 0.357, 0.2887, 0.8776], ["O", 0.1978, 0.2892, 0.6239], ["O", 0.9565, 0.7285, 0.5741], ["O", 0.5782, 0.7877, 0.7587], ["O", 0.9528, 0.741, 0.7602], ["Hf", 0.5083, 0.146, 0.7407], ["O", 0.2932, 0.5066, 0.7848], ["O", 0.1398, 0.1177, 0.989], ["O", 0.8766, 0.8795, 0.9825], ["O", 0.1233, 0.1304, 0.4826], ["Hf", 0.126, 0.6337, 0.9045], ["O", 0.6954, 0.0111, 0.9601], ["Hf", 0.3741, 0.6277, 0.8312], ["O", 0.123, 0.6324, 0.4831], ["O", 0.4714, 0.4613, 0.5134], ["O", 0.2042, 0.5047, 0.9516], ["O", 0.5013, 0.7935, 0.9515], ["O", 0.0185, 0.4573, 0.8898], ["Zr", 0.1197, 0.6553, 0.5607], ["O", 0.9658, 0.9753, 0.5156], ["O", 0.2506, 0.7854, 0.519], ["O", 0.3352, 0.7618, 0.7869], ["Zr", 0.6561, 0.6211, 0.8576], ["O", 0.5169, 0.7728, 0.8556], ["O", 0.8901, 0.1364, 0.9119], ["Zr", 0.0673, 0.1426, 0.7283], ["O", 0.7015, 0.2978, 0.6454], ["O", 0.4236, 0.0215, 0.6976], ["Hf", 0.3486, 0.1287, 0.6408], ["O", 0.0353, 0.3008, 0.9512], ["O", 0.2632, 0.8039, 0.6878], ["Hf", 0.0994, 0.4856, 0.8096], ["O", 0.0479, 0.5415, 0.6142], ["O", 0.8815, 0.2577, 0.8444], ["O", 0.7268, 0.4442, 0.874], ["O", 0.5606, 0.2696, 0.9452], ["O", 0.969, 0.762, 0.6706], ["O", 0.7441, 0.4443, 0.7411], ["O", 0.2387, 0.054, 0.5863], ["Zr", 0.8567, 0.8907, 0.5623], ["O", 0.7649, 0.6469, 0.8023], ["O", 0.4405, 0.2708, 0.602], ["O", 0.6707, 0.0256, 0.8613]]}, "structure_after_r2scan": {"lattice_angstrom": [[10.88, 0.0, 0.0], [0.0, 10.88, 0.0], [0.0, 0.0, 29.246]], "sites_fractional": [["Si", 0.0166, 0.0271, 0.4679], ["Si", 0.2229, 0.2366, 0.4671], ["Si", 0.0179, 0.5253, 0.4622], ["Si", 0.2259, 0.7396, 0.4647], ["Si", 0.5107, 0.0209, 0.4658], ["Si", 0.7126, 0.2293, 0.463], ["Si", 0.5239, 0.5214, 0.4652], ["Si", 0.7227, 0.7348, 0.464], ["Si", 0.1221, 0.3767, 0.4188], ["Si", 0.3694, 0.1306, 0.4209], ["Si", 0.1194, 0.8823, 0.4198], ["Si", 0.3742, 0.6283, 0.4217], ["Si", 0.6181, 0.3762, 0.4167], ["Si", 0.8695, 0.1268, 0.4213], ["Si", 0.6176, 0.8779, 0.419], ["Si", 0.8701, 0.63, 0.419], ["Si", 0.9955, 0.25, 0.3728], ["Si", 0.2509, 0.0009, 0.3728], ["Si", 0.9992, 0.7521, 0.3724], ["Si", 0.2517, 0.5009, 0.3731], ["Si", 0.4946, 0.2495, 0.3716], ["Si", 0.7499, 0.9986, 0.373], ["Si", 0.4967, 0.751, 0.3723], ["Si", 0.7509, 0.4984, 0.372], ["Si", 0.125, 0.125, 0.3255], ["Si", 0.375, 0.375, 0.3255], ["Si", 0.125, 0.625, 0.3255], ["Si", 0.375, 0.875, 0.3255], ["Si", 0.625, 0.125, 0.3255], ["Si", 0.875, 0.375, 0.3255], ["Si", 0.625, 0.625, 0.3255], ["Si", 0.875, 0.875, 0.3255], ["Si", 0.0, 0.0, 0.279], ["Si", 0.25, 0.25, 0.279], ["Si", 0.0, 0.5, 0.279], ["Si", 0.25, 0.75, 0.279], ["Si", 0.5, 0.0, 0.279], ["Si", 0.75, 0.25, 0.279], ["Si", 0.5, 0.5, 0.279], ["Si", 0.75, 0.75, 0.279], ["Si", 0.125, 0.375, 0.2325], ["Si", 0.375, 0.125, 0.2325], ["Si", 0.125, 0.875, 0.2325], ["Si", 0.375, 0.625, 0.2325], ["Si", 0.625, 0.375, 0.2325], ["Si", 0.875, 0.125, 0.2325], ["Si", 0.625, 0.875, 0.2325], ["Si", 0.875, 0.625, 0.2325], ["Si", 0.0, 0.25, 0.186], ["Si", 0.25, 0.0, 0.186], ["Si", 0.0, 0.75, 0.186], ["Si", 0.25, 0.5, 0.186], ["Si", 0.5, 0.25, 0.186], ["Si", 0.75, 0.0, 0.186], ["Si", 0.5, 0.75, 0.186], ["Si", 0.75, 0.5, 0.186], ["Si", 0.125, 0.125, 0.1395], ["Si", 0.375, 0.375, 0.1395], ["Si", 0.125, 0.625, 0.1395], ["Si", 0.375, 0.875, 0.1395], ["Si", 0.625, 0.125, 0.1395], ["Si", 0.875, 0.375, 0.1395], ["Si", 0.625, 0.625, 0.1395], ["Si", 0.875, 0.875, 0.1395], ["Si", 0.9999, 0.0016, 0.0928], ["Si", 0.2603, 0.2423, 0.0927], ["Si", 0.0026, 0.4983, 0.0923], ["Si", 0.2521, 0.7468, 0.0907], ["Si", 0.5034, 0.997, 0.0919], ["Si", 0.7514, 0.2492, 0.0914], ["Si", 0.4974, 0.5017, 0.0929], ["Si", 0.7563, 0.7432, 0.0951], ["Si", 0.1323, 0.3692, 0.0492], ["Si", 0.388, 0.1219, 0.0415], ["Si", 0.1245, 0.8752, 0.0464], ["Si", 0.3802, 0.6246, 0.0413], ["Si", 0.6225, 0.3773, 0.0473], ["Si", 0.8795, 0.1277, 0.0432], ["Si", 0.6296, 0.862, 0.0498], ["Si", 0.8794, 0.6254, 0.0454], ["Si", 0.0415, 0.2246, 0.0003], ["Si", 0.239, 0.0096, 0.0005], ["Si", 0.9778, 0.7766, 0.9996], ["Si", 0.2695, 0.4709, 0.0007], ["Si", 0.4899, 0.278, 0.9952], ["Si", 0.7661, 0.9736, 0.006], ["Si", 0.5389, 0.7237, 0.9972], ["Si", 0.7356, 0.5134, 0.0027], ["O", 0.443, 0.9602, 0.5102], ["Zr", 0.0661, 0.1349, 0.6071], ["O", 0.6009, 0.2686, 0.8264], ["O", 0.13, 0.0867, 0.7947], ["O", 0.4989, 0.4544, 0.7128], ["O", 0.9129, 0.4516, 0.8002], ["O", 0.2738, 0.7329, 0.8871], ["O", 0.5354, 0.5654, 0.8012], ["O", 0.9592, 0.244, 0.5726], ["O", 0.615, 0.1238, 0.4806], ["O", 0.1961, 0.7706, 0.6053], ["O", 0.1706, 0.2878, 0.7193], ["O", 0.0749, 0.5071, 0.7407], ["Hf", 0.3857, 0.8676, 0.905], ["O", 0.1713, 0.0568, 0.6716], ["Zr", 0.4053, 0.8359, 0.732], ["O", 0.1362, 0.3119, 0.8311], ["O", 0.4198, 0.2472, 0.6887], ["Zr", 0.6025, 0.6035, 0.7369], ["O", 0.9051, 0.2181, 0.7535], ["O", 0.4909, 0.9913, 0.7798], ["Zr", 0.1803, 0.343, 0.9006], ["O", 0.4745, 0.6911, 0.6903], ["O", 0.3677, 0.3647, 0.9825], ["Zr", 0.8743, 0.3436, 0.9098], ["Zr", 0.8633, 0.6253, 0.6281], ["Zr", 0.345, 0.9039, 0.5638], ["O", 0.0386, 0.6592, 0.8438], ["O", 0.1542, 0.1479, 0.8871], ["O", 0.7854, 0.8929, 0.7831], ["O", 0.9946, 0.9609, 0.6118], ["Hf", 0.8959, 0.7725, 0.8235], ["Hf", 0.8375, 0.8457, 0.7166], ["O", 0.6967, 0.926, 0.6839], ["Hf", 0.896, 0.5554, 0.7428], ["O", 0.8012, 0.4336, 0.9623], ["O", 0.7438, 0.7613, 0.6098], ["Zr", 0.7636, 0.3127, 0.7971], ["O", 0.7635, 0.6594, 0.7013], ["Hf", 0.1021, 0.8713, 0.6604], ["O", 0.2882, 0.9439, 0.9544], ["Zr", 0.6127, 0.8934, 0.8145], ["O", 0.2623, 0.4944, 0.6757], ["Hf", 0.7946, 0.9641, 0.9062], ["O", 0.9072, 0.4558, 0.6797], ["O", 0.9744, 0.2184, 0.6672], ["O", 0.9809, 0.4855, 0.5148], ["Zr", 0.6167, 0.8939, 0.6241], ["O", 0.3725, 0.2303, 0.7774], ["Zr", 0.0032, 0.1114, 0.8517], ["O", 0.7627, 0.771, 0.8753], ["Zr", 0.3235, 0.3926, 0.7329], ["O", 0.7815, 0.4932, 0.5928], ["O", 0.4697, 0.5088, 0.615], ["Zr", 0.0981, 0.4071, 0.6639], ["O", 0.2654, 0.5477, 0.5766], ["O", 0.3704, 0.008, 0.8612], ["O", 0.9467, 0.9336, 0.857], ["O", 0.035, 0.7226, 0.9523], ["Hf", 0.8656, 0.3829, 0.5513], ["O", 0.4583, 0.0074, 0.6091], ["O", 0.7747, 0.8019, 0.5085], ["O", 0.4905, 0.5236, 0.8824], ["Zr", 0.5337, 0.3437, 0.883], ["Hf", 0.8126, 0.2913, 0.6942], ["O", 0.7583, 0.3065, 0.5075], ["Hf", 0.2866, 0.1478, 0.8329], ["O", 0.2303, 0.5116, 0.8646], ["O", 0.2672, 0.3006, 0.5146], ["O", 0.9851, 0.9621, 0.7126], ["O", 0.673, 0.2076, 0.7377], ["O", 0.628, 0.6237, 0.4789], ["Zr", 0.3645, 0.3991, 0.5598], ["O", 0.4491, 0.7773, 0.5996], ["O", 0.6392, 0.6165, 0.9808], ["Zr", 0.3486, 0.6549, 0.6376], ["O", 0.7188, 0.9886, 0.5834], ["Zr", 0.5295, 0.3665, 0.6493], ["O", 0.3537, 0.2841, 0.8768], ["O", 0.1899, 0.276, 0.6243], ["O", 0.9537, 0.7198, 0.573], ["O", 0.5766, 0.7795, 0.7575], ["O", 0.9483, 0.7304, 0.7598], ["Hf", 0.502, 0.1407, 0.741], ["O", 0.2887, 0.503, 0.7845], ["O", 0.1395, 0.117, 0.9872], ["O", 0.8725, 0.8786, 0.9808], ["O", 0.1227, 0.1297, 0.4808], ["Hf", 0.1239, 0.6304, 0.9048], ["O", 0.6932, 0.0125, 0.96], ["Hf", 0.3706, 0.6224, 0.8315], ["O", 0.1217, 0.6305, 0.4809], ["O", 0.4757, 0.4588, 0.5121], ["O", 0.2013, 0.5023, 0.9515], ["O", 0.499, 0.7932, 0.951], ["O", 0.0152, 0.4548, 0.89], ["Zr", 0.1164, 0.6467, 0.5593], ["O", 0.9672, 0.9754, 0.5161], ["O", 0.2485, 0.7818, 0.5182], ["O", 0.3335, 0.7562, 0.7864], ["Zr", 0.6534, 0.6124, 0.8573], ["O", 0.5143, 0.7668, 0.8551], ["O", 0.8908, 0.121, 0.9116], ["Zr", 0.0607, 0.1336, 0.7286], ["O", 0.6944, 0.2936, 0.6448], ["O", 0.4174, 0.016, 0.698], ["Hf", 0.3422, 0.1208, 0.641], ["O", 0.0302, 0.296, 0.9505], ["O", 0.2615, 0.7957, 0.687], ["Hf", 0.0955, 0.482, 0.8102], ["O", 0.0415, 0.5288, 0.6118], ["O", 0.8787, 0.2504, 0.8456], ["O", 0.7231, 0.4367, 0.8729], ["O", 0.557, 0.2658, 0.9451], ["O", 0.9655, 0.7518, 0.6701], ["O", 0.7402, 0.4343, 0.7407], ["O", 0.2338, 0.0448, 0.5861], ["Zr", 0.8569, 0.8843, 0.5614], ["O", 0.76, 0.6377, 0.801], ["O", 0.4334, 0.2653, 0.6019], ["O", 0.6729, 0.0104, 0.862]]}, "definitions": "The barrier for holes is the channel's valence edge less the insulator's, and that for electrons is the insulator's conduction edge less the channel's. By our own rule, the glass's valence edge passes over one filled level for every 20 anions, which in oxides usually puts it 0.2 to 0.7 eV under the highest, and with nitrogen can put it further. Its conduction edge passes over up to as many empty levels that are spread over fewer than ten atoms.", "run_times": ["r²SCAN and HSE06 on the channel's crystal in our DFT code (8 atoms): 26 s on 16 vCPUs (Intel Xeon).", "melt, quench and vibrations of the glass with PET-MAD, 6 runs (99 atoms): 1,718 to 1,877 s each on 4 vCPUs (AMD EPYC).", "r²SCAN relaxation of the glass in our DFT code, 6 runs (99 atoms): 141 to 843 s each on 16 vCPUs (AMD EPYC, Intel Xeon).", "levels of the glass in our DFT code, once with HSE06 and twice with dielectric-dependent PBE0, 6 runs (99 atoms): 269 to 452 s each on 16 vCPUs (AMD EPYC).", "melt and quench of the insulator on the channel with PET-MAD, 10 runs (209 atoms): 572 to 1,321 s each on 16 vCPUs (AMD EPYC, Intel Xeon).", "r²SCAN relaxation of the stack in our DFT code, 10 runs (209 atoms): 107 to 210 s each on 16 vCPUs (AMD EPYC, Intel Xeon)."]}